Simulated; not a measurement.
{"material": "amorphous Hf₈₀Al₁₁Zr₉ oxynitride with 19% N", "nominal_atomic_percent": {"Al": 3.96, "Hf": 28.82, "N": 12.16, "O": 51.82, "Zr": 3.24}, "how_its_cells_were_made": "The learned potential PET-MAD-S 1.6 cooled 6 melts of about 99 atoms (starting temperature 4400 to 4500 K) at 97 to 290 K/ps, with its pressure corrected to DFT's, to 45% of their starting temperature, and then to 300 K in a few ps. VASP, in r²SCAN+rVV10 without spin, then relaxed each glass's atoms and volume at 0 K. Springs kept the hot anions from pairing. So fast a quench leaves more disorder than a real glass has, and the composition may really crystallise or unmix.", "cell": "Number 3 of 6. One cell's values scatter about the glass's.", "atoms_in_the_cell": {"Al": 4, "Hf": 28, "N": 12, "O": 50, "Zr": 3}, "structure": {"method": "A learned potential's quench, last relaxed in r²SCAN+rVV10 by our DFT code.", "cubic_cell_side_angstrom": 10.75, "positions_angstrom": {"Al": [[0.93, 10.24, 8.48], [4.03, 3.74, 8.56], [3.59, 10.6, 8.49], [0.97, 8.97, 1.14]], "Hf": [[4.13, 9.93, 2.36], [8.52, 3.98, 6.72], [4.25, 2.34, 2.48], [6.75, 4.97, 10.01], [1.22, 7.57, 9.06], [8.47, 0.18, 1.94], [4.94, 4.21, 5.0], [6.16, 8.78, 9.53], [9.13, 0.91, 6.46], [3.99, 7.23, 0.53], [1.71, 4.71, 6.76], [9.0, 2.91, 0.66], [1.98, 8.47, 6.21], [0.58, 10.62, 3.69], [2.95, 1.47, 5.34], [9.91, 6.08, 1.7], [0.95, 2.35, 8.57], [4.47, 6.59, 7.53], [10.73, 3.46, 3.7], [9.92, 5.17, 9.3], [8.27, 7.25, 7.39], [4.77, 7.37, 4.33], [9.13, 10.08, 9.76], [5.84, 1.27, 7.29], [1.87, 4.23, 0.4], [7.79, 2.86, 3.77], [7.4, 7.89, 1.51], [7.89, 6.1, 4.31]], "N": [[8.48, 1.12, 10.68], [10.24, 0.69, 8.21], [2.3, 3.82, 9.07], [5.39, 10.57, 8.99], [0.72, 4.65, 2.16], [8.87, 4.59, 3.15], [2.18, 6.58, 7.52], [8.01, 5.2, 8.41], [7.45, 9.68, 0.25], [9.35, 2.63, 5.33], [9.37, 2.06, 2.44], [5.16, 0.82, 1.36]], "O": [[10.7, 3.23, 10.25], [1.5, 7.53, 4.61], [5.81, 3.46, 3.2], [10.3, 10.04, 1.89], [9.62, 10.48, 4.85], [4.97, 5.12, 9.1], [7.71, 2.27, 7.52], [1.04, 4.79, 4.88], [7.3, 0.89, 3.61], [4.01, 8.08, 6.14], [6.88, 3.21, 0.23], [2.92, 2.75, 1.12], [8.08, 9.07, 8.45], [1.1, 1.72, 3.92], [5.29, 9.37, 3.99], [5.18, 8.82, 0.91], [9.01, 7.47, 0.44], [3.7, 5.66, 4.14], [2.14, 0.79, 9.04], [8.79, 4.95, 0.24], [0.31, 9.42, 10.08], [3.16, 5.54, 1.21], [3.59, 7.78, 2.63], [3.33, 3.15, 4.2], [8.88, 7.17, 2.98], [3.91, 0.45, 6.87], [10.56, 4.1, 7.64], [6.33, 6.82, 3.16], [4.35, 7.69, 9.32], [1.85, 10.33, 5.26], [2.05, 9.98, 2.21], [6.25, 6.63, 0.25], [7.67, 8.02, 5.53], [10.03, 6.98, 8.5], [7.09, 4.17, 5.27], [2.5, 9.25, 8.3], [3.78, 0.74, 3.61], [5.62, 6.09, 5.75], [0.37, 8.88, 7.4], [1.77, 2.53, 6.67], [6.36, 7.35, 8.0], [9.0, 5.88, 6.0], [7.24, 0.06, 6.39], [0.73, 5.95, 10.34], [0.69, 7.41, 2.03], [3.82, 4.51, 6.87], [5.17, 2.44, 8.85], [5.07, 2.34, 5.83], [2.27, 8.14, 0.1], [7.79, 9.3, 2.85]], "Zr": [[7.18, 9.78, 4.65], [6.23, 1.17, 10.51], [1.96, 6.17, 3.17]]}}, "density": {"method": "The volume that VASP's r²SCAN+rVV10 gave after the learned potential's quench.", "known_error": "It was 4% from the measured density (root mean square) in 45 oxide glasses and dense films.", "g_per_cm3": 8.48}, "thermal_conductivity": {"method": "Calculated by the harmonic theory of Allen and Feldman, in r²SCAN+rVV10 without spin, by our plane-wave PAW DFT code. That relaxed the cell's atoms again at its volume, to 0.003 eV/Å, and found its force constants by perturbation theory, at 500 eV and Γ. They were interpolated to 4×4×4 wavevectors, with the long-ranged forces of the Born charges. A mode's diffusivity sums its couplings to the others by the heat flux, and we gave that sum's delta function a Gaussian's standard deviation of 1.2 meV, which is four spacings of the lower half of the modes. The modes have Bose–Einstein statistics, and the structure is frozen at every temperature. Anharmonicity, the long free paths of sound waves, any electrons' heat and a film's interfaces are left out.", "known_error": "It usually reads low, and it failed its check on films. For about 55 bulk oxide glasses at room temperature, it gave a median 0.8 of the measured value, and 0.65 to 1.1 for eight in ten. About a quarter of those were measured as diffusivities, which we multiplied by our own heat capacities. For 19 oxide and nitride films the median was 0.8 too, but that range was 0.5 to 1.6, and it predicted the changes between one laboratory's films no better than assuming none. In–Zn and In–Ga–Zn oxides read 0.45 to 0.75, and no oxide of Hf or Zr could be checked. Other temperatures are nearly unchecked, and the cold values can be much lower still, as Si₃N₄'s was at 100 K.", "at_300_k_w_per_m_k": 0.784, "along_x_y_and_z_at_300_k_w_per_m_k": [0.739, 0.861, 0.752], "by_temperature_w_per_m_k": {"100 K": 0.38, "150 K": 0.522, "200 K": 0.635, "250 K": 0.721, "300 K": 0.784, "400 K": 0.865, "500 K": 0.912, "600 K": 0.94}}, "dielectric_response": {"method": "Perturbation theory in r²SCAN+rVV10 by our DFT code, on a shifted 2×2×2 mesh, with the ions' part from the harmonic modes at Γ. One soft mode can dominate that part in a cell.", "known_error": "These weren't themselves checked against measurements. In 356 oxide cells both constants were a median 2% above those of a method in VASP, whose static constant erred by about 25% against measured oxides. That one was 1.6 to 1.8 times too high for five of nine films with much La or Zr, and only 0.4 to 0.6 of the four highest measured constants, those of Nb₂O₅, SrTa₂O₆, LaLuO₃ and a bismuth borate.", "electronic_dielectric_constant": 4.7, "static_dielectric_constant": 17.9, "mean_born_charges_e": {"Al": 3.02, "Hf": 4.82, "N": -3.06, "O": -2.5, "Zr": 4.91}}, "notes_on_the_results": {"remarks": ["1 of the 6 melts showed Bragg peaks at first, and ended amorphous only when cooled again, faster."]}, "run_times": ["r²SCAN+rVV10 relaxation, perturbation theory with a field and Allen–Feldman sums in our DFT code (97 atoms): 779 s on 16 vCPUs (AMD EPYC)."]}